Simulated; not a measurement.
{"subject": "A step of wet etching: the Si–O bond of Si(OH)₃–OSiF₃, attacked in water by H₃O⁺ (hydrolysis), with 3 further water molecules", "context": "The cluster is a free molecule that stands for one site of SiO₂, with no lattice to hold it. The etchant is met in acid baths. Clusters and etchants are crossed systematically, so this needn't be a workable etch, and one step's rate isn't a film's etch rate.", "cluster_smiles": "O[Si:1](O)(O)[O:2][Si](F)(F)F", "etchant_smiles": "[OH3+:3]", "numbered_atoms": "1 is the centre, 2 leaves it, and 3 or an atom like it attacks. Protons on N, O, S and halogens are free to move, so the names are of the starting forms.", "total_charge": 1, "method": {"search": "A learned potential (OrbMol-v2), with a correction for the solvent that we fitted to DFT, searched at random for the complexes, intermediates and saddles, with protons passing directly or by way of the other molecules. It kept only paths on which the named etchant breaks the named bond, though a water may bind the centre too, and which leave the cluster's other bonds whole. So an attack by another of the molecules, on another bond or on a capping group may be faster. Most of that search ran on a quicker network that we taught to copy the potential, which then refined the lowest. All structures are closed shells, so no path by way of radicals, or of the solid's own electrons and holes, was searched.", "structures_and_vibrations": "B3LYP-D4 in PySCF, in a C-PCM continuum of water with SMD's radii (but at least 2 Å for metals), then converged the lowest candidates, followed each saddle downhill to both its ends by relaxations in short steps, and gave the vibrations, by differences of its forces. Its basis is def2-SVP on H to F, and def2-TZVP on heavier atoms without the main groups' f functions, with diffuse functions on N, chalcogens and halogens. Every structure, vibration and energy here is from DFT or beyond. ", "energies": "Final energies are single points by PySCF, in the def2-TZVPD basis with density fitting, in SMD's continuum of water at 25 °C, with SMD18's radii for Br and I and at least 2 Å for each metal. Elements past Kr have def2's scalar-relativistic core potentials, and there is no other relativity, no spin–orbit coupling and no counterpoise correction. The second continuum is C-PCM, with 1.2 times the van der Waals radii (1.32 Å for H, and at least 2.4 Å for metals) and no surface tensions. The values in a vacuum are on the same structures. There most ions with two or more negative charges don't bind their last electrons, which only the basis holds in. CCSD(T) is a composite estimate of its basis limit in a vacuum, with ωB97M-V's solvation energy added: Hartree–Fock in quadruple zeta, MP2's correlation extrapolated from triple and quadruple zeta (both by PySCF), and Psi4's DLPNO-CCSD(T) less its local MP2 in triple zeta, with its normal cut-offs, but for a tight one on pairs and looser ones on triples. The bases are jun-cc-pV(n+d)Z for H, B to F and Al to Cl, cc-pwCVnZ for the d block, and aug-cc-pwCVnZ less its highest diffuse shell for the heavier p block, with core potentials from Cu on. The d block's outer cores and the heavier p block's d shells are correlated, and other cores are frozen. On 14 small reactions of ours, the local approximation was 0.014 eV (0.6% of their mean size) from canonical CCSD(T) on average, and at most 0.04 eV (3%), and bound every complex a little too weakly.", "charges_and_bond_orders": "Charges, Wiberg's bond orders (both in intrinsic atomic orbitals) and frontier levels are ωB97M-V's in SMD. Atoms are numbered by their lines in that point's own structure, and angles are in degrees.", "free_energies": "A free energy adds to each method's energy the zero-point and thermal terms of a rigid rotor and harmonic oscillator, with Grimme's free-rotor entropy for soft modes, at 1 mol/L. Each state is the lowest arrangement that was found for it, with no symmetry number or entropy of conformers, so values are for one bond. Changes of conformer and of hydrogen bonds, the moves of protons away from an intermediate's centre or within the reactants' and products' complexes, and a metal's uptake of water are all taken to be fast.", "barriers_and_rates": "The barrier is the largest rise in free energy along the path, from the separate reactants, their complex, or any intermediate that is reached before that rise's top. B3LYP-D4, with estimated thermal terms, judges which minima off the path are so reached. But where such a minimum seemed deep enough to raise the barrier, and its way in lay within about 30 kJ/mol of that top, ωB97M-V at 25 °C settles it for all methods. Every method's barrier is along the path that is lowest by ωB97M-V, which needn't be its own lowest. Rates are Eyring's, with no tunnelling or recrossing. The continuum is that of pure water at 25 °C at every temperature, which is a rough stand-in for a hot or concentrated bath, and its own entropy is counted in the energy. Bringing molecules together costs a gas's entropy here, so a barrier from the separate reactants probably grows too fast with temperature, by roughly 15 kJ/mol in 100 K, and these rates give no reliable activation energy."}, "known_errors": "These calculations missed their check against measurements, in every method. On 31 measured rates of molecules in water, ωB97M-V's barriers are 13 kJ/mol (17%) off on average, which is over a hundredfold in rate. It orders 49 of 53 clearly different pairs of molecules' rates rightly, but its differences are about as far off as the measured ones are large. Against 19 etch rates of Si, Ge and their compounds, each taken as one site's barrier, it's 27 kJ/mol (30%) off, and orders only 16 of 21 clear pairs rightly, so it doesn't predict selectivities. Its 22 activation energies are 30 kJ/mol (51%) too low on average. No molecule tested an oxidation, fluoride's attack on Si, or any bond of Si or Ge but Si–O, and nothing tested HfO₂, ZrO₂, a low-k film or any III–V compound but AlN. For Si–O bonds, ωB97M-V's barriers are 13 kJ/mol (19%) too high on average for four methylsiloxanes with H₃O⁺ and OH⁻, but 30 (30%) too low against six etch rates of silica. H₃O⁺ has to stay beside the bond, and one of its own few waters attacks, so its barrier is probably higher than in a bath. Water's own path also runs in such a bath, so a barrier above water's doesn't mean that this etchant slows the step. In our own tests, three new searches in place of the one, with an earlier and less thorough way of following them up, moved 102 barriers by 4 kJ/mol (6%) on average, 13 of them by over 10, and by at most 26. Converging and vibrating the structures again in a triple-zeta basis on every atom moved 21 smaller cases' barriers by 1.2 kJ/mol (1.4%) on average, and by at most 4. The forces leave out the grid's response. Adding it, on a finer grid, moved 34 structures' free energies by 0.3 kJ/mol on average (0.4% of a typical barrier), and by at most 3.", "separate_reactants": {"about": "The zero of every level is the cluster alone at 1 mol/L, and the etchant together with its waters at 1 mol/L, each in the continuum.", "cluster": {"centre": "Si2", "centre's_charge": 1.99, "centre's_neighbours": [{"atoms": "Si2–O5", "group": "O(Si), which leaves", "length_ang": 1.644, "bond_order": 0.64, "charge": -1.03, "hydrogen_bonds_accepted": 0}, {"atoms": "Si2–O1", "group": "OH", "length_ang": 1.629, "bond_order": 0.77, "charge": -0.91, "hydrogen_bonds_accepted": 0, "angle_from_the_leaving_atom": 103}, {"atoms": "Si2–O3", "group": "OH", "length_ang": 1.623, "bond_order": 0.77, "charge": -0.91, "hydrogen_bonds_accepted": 0, "angle_from_the_leaving_atom": 111}, {"atoms": "Si2–O4", "group": "OH", "length_ang": 1.623, "bond_order": 0.77, "charge": -0.91, "hydrogen_bonds_accepted": 0, "angle_from_the_leaving_atom": 111}], "highest_filled_eV": -11.769, "lowest_empty_eV": 0.443, "imaginary_modes_counted_as_real_per_cm": ["36i"]}, "etchant_with_its_waters": {"molecules": "H₃O⁺ + 3 H₂O", "highest_filled_eV": -12.24, "imaginary_modes_counted_as_real_per_cm": ["30i"]}}, "mechanism": "associative: the centre takes a new group, and the bond breaks afterwards", "lowest_path_found": [{"point": "the reactants' complex", "molecules": "Si₂H₃O₄F₃ + H₃O⁺ + 3 H₂O", "energy_without_thermal_terms_by_ωB97M-V_kJ_per_mol": -41.2, "centre": "Si2", "centre's_charge": 1.97, "centre's_neighbours": [{"atoms": "Si2–O5", "group": "O(Si), which leaves", "length_ang": 1.641, "bond_order": 0.65, "charge": -1.02, "hydrogen_bonds_accepted": 0}, {"atoms": "Si2–O1", "group": "OH", "length_ang": 1.643, "bond_order": 0.72, "charge": -0.88, "hydrogen_bonds_accepted": 1, "angle_from_the_leaving_atom": 108}, {"atoms": "Si2–O3", "group": "OH", "length_ang": 1.618, "bond_order": 0.8, "charge": -0.93, "hydrogen_bonds_accepted": 0, "angle_from_the_leaving_atom": 106}, {"atoms": "Si2–O4", "group": "OH", "length_ang": 1.615, "bond_order": 0.8, "charge": -0.93, "hydrogen_bonds_accepted": 0, "angle_from_the_leaving_atom": 107}], "imaginary_modes_counted_as_real_per_cm": ["36i", "24i"]}, {"point": "saddle 1", "what": "Between the two ends of its descents, Si2–O13 forms.", "unstable_mode_per_cm": "136i", "that_mode_mostly_changes": ["Si2–O13"], "free_energy_at_25_C_kJ_per_mol": {"ωB97M-V": 63.6, "PBE0-D3(BJ)": 65.2, "r²SCAN-D4": 61.6, "LC-ωPBE-D3(BJ)": 69.3, "ωB97M-V in C-PCM": 69.5}, "energy_without_thermal_terms_by_ωB97M-V_kJ_per_mol": -14.0, "centre": "Si2", "centre's_charge": 1.93, "centre's_neighbours": [{"atoms": "Si2–O5", "group": "O(Si), which leaves", "length_ang": 1.684, "bond_order": 0.61, "charge": -1.02, "hydrogen_bonds_accepted": 0}, {"atoms": "Si2–O1", "group": "OH", "length_ang": 1.643, "bond_order": 0.73, "charge": -0.88, "hydrogen_bonds_accepted": 1, "angle_from_the_leaving_atom": 98}, {"atoms": "Si2–O3", "group": "OH", "length_ang": 1.658, "bond_order": 0.69, "charge": -0.86, "hydrogen_bonds_accepted": 1, "angle_from_the_leaving_atom": 100}, {"atoms": "Si2–O4", "group": "OH", "length_ang": 1.632, "bond_order": 0.77, "charge": -0.9, "hydrogen_bonds_accepted": 0, "angle_from_the_leaving_atom": 102}, {"atoms": "Si2–O13", "group": "OH₂", "length_ang": 2.355, "bond_order": 0.19, "charge": -0.74, "hydrogen_bonds_accepted": 0, "angle_from_the_leaving_atom": 178}], "other_imaginary_modes_counted_as_real_per_cm": ["9i"]}, {"point": "intermediate 1", "what": "an adduct", "molecules": "Si₂H₅O₅F₃ + H₃O⁺ + 2 H₂O", "free_energy_at_25_C_kJ_per_mol": {"ωB97M-V": 62.4, "PBE0-D3(BJ)": 63.8, "r²SCAN-D4": 59.3, "LC-ωPBE-D3(BJ)": 66.5, "ωB97M-V in C-PCM": 71.3}, "energy_without_thermal_terms_by_ωB97M-V_kJ_per_mol": -20.5, "centre": "Si2", "centre's_charge": 1.91, "centre's_neighbours": [{"atoms": "Si2–O5", "group": "O(Si), which leaves", "length_ang": 1.729, "bond_order": 0.55, "charge": -1.03, "hydrogen_bonds_accepted": 0}, {"atoms": "Si2–O1", "group": "OH", "length_ang": 1.673, "bond_order": 0.68, "charge": -0.86, "hydrogen_bonds_accepted": 1, "angle_from_the_leaving_atom": 95}, {"atoms": "Si2–O3", "group": "OH", "length_ang": 1.649, "bond_order": 0.75, "charge": -0.9, "hydrogen_bonds_accepted": 0, "angle_from_the_leaving_atom": 93}, {"atoms": "Si2–O4", "group": "OH", "length_ang": 1.664, "bond_order": 0.7, "charge": -0.88, "hydrogen_bonds_accepted": 1, "angle_from_the_leaving_atom": 96}, {"atoms": "Si2–O11", "group": "OH₂", "length_ang": 1.985, "bond_order": 0.34, "charge": -0.69, "hydrogen_bonds_accepted": 0, "angle_from_the_leaving_atom": 179}]}, {"point": "saddle 2", "what": "Between the two ends of its descents, Si2–O5 breaks and H19 moves from O13 to O5.", "unstable_mode_per_cm": "278i", "that_mode_mostly_changes": ["O13–H19", "O5–H19"], "free_energy_at_25_C_kJ_per_mol": {"ωB97M-V": 80.1, "PBE0-D3(BJ)": 81.7, "r²SCAN-D4": 75.1, "LC-ωPBE-D3(BJ)": 79.7, "ωB97M-V in C-PCM": 84.3}, "energy_without_thermal_terms_by_ωB97M-V_kJ_per_mol": 24.4, "centre": "Si2", "centre's_charge": 1.91, "centre's_neighbours": [{"atoms": "Si2–O5", "group": "OH(Si), which leaves", "length_ang": 1.982, "bond_order": 0.34, "charge": -0.91, "hydrogen_bonds_accepted": 0}, {"atoms": "Si2–O1", "group": "OH", "length_ang": 1.658, "bond_order": 0.69, "charge": -0.88, "hydrogen_bonds_accepted": 0, "angle_from_the_leaving_atom": 81}, {"atoms": "Si2–O3", "group": "OH", "length_ang": 1.643, "bond_order": 0.75, "charge": -0.91, "hydrogen_bonds_accepted": 0, "angle_from_the_leaving_atom": 90}, {"atoms": "Si2–O4", "group": "OH", "length_ang": 1.643, "bond_order": 0.75, "charge": -0.91, "hydrogen_bonds_accepted": 0, "angle_from_the_leaving_atom": 90}, {"atoms": "Si2–O12", "group": "OH₂", "length_ang": 1.776, "bond_order": 0.49, "charge": -0.72, "hydrogen_bonds_accepted": 0, "angle_from_the_leaving_atom": 178}], "other_changing_bonds": [{"atoms": "O5–H19", "length_ang": 1.16, "bond_order": 0.46}, {"atoms": "O13–H19", "length_ang": 1.256, "bond_order": 0.37}]}, {"point": "the products' complex", "molecules": "SiH₄O₄ + SiHOF₃ + H₃O⁺ + 2 H₂O", "energy_without_thermal_terms_by_ωB97M-V_kJ_per_mol": -21.7, "centre": "Si2", "centre's_charge": 1.97, "centre's_neighbours": [{"atoms": "Si2–O5", "group": "OH(Si), which leaves", "length_ang": 3.517, "bond_order": 0, "charge": -0.9, "hydrogen_bonds_accepted": 1}, {"atoms": "Si2–O1", "group": "OH", "length_ang": 1.626, "bond_order": 0.78, "charge": -0.9, "hydrogen_bonds_accepted": 0}, {"atoms": "Si2–O3", "group": "OH", "length_ang": 1.645, "bond_order": 0.7, "charge": -0.87, "hydrogen_bonds_accepted": 1}, {"atoms": "Si2–O4", "group": "OH", "length_ang": 1.627, "bond_order": 0.76, "charge": -0.89, "hydrogen_bonds_accepted": 0}, {"atoms": "Si2–O11", "group": "OH", "length_ang": 1.635, "bond_order": 0.72, "charge": -0.88, "hydrogen_bonds_accepted": 1}], "imaginary_modes_counted_as_real_per_cm": ["6i"]}], "barrier": {"range_over_the_methods_kJ_per_mol": 9.2, "that_range_as_percent_of_ωB97M-V's_barrier": 11, "by_ωB97M-V_it_runs": "from the separate reactants to saddle 2", "its_parts_by_ωB97M-V_kJ_per_mol": {"energy_in_a_vacuum": 21.6, "the_continuum": 2.8, "zero_point_energy": 1.3, "thermal_enthalpy": -1.8, "minus_T_times_entropy": 56.1}, "the_same_rise_by_the_structures'_B3LYP-D4_kJ_per_mol": 86.1}, "rates": [{"celsius": 25, "barrier_by_ωB97M-V_kJ_per_mol": 80.1, "log10_of_the_rate_per_second_with_1_mol_per_L_of_etchant": {"ωB97M-V": -1.2, "PBE0-D3(BJ)": -1.5, "r²SCAN-D4": -0.4, "LC-ωPBE-D3(BJ)": -1.2, "ωB97M-V in C-PCM": -2.0}, "log10_of_the_dilute_rate_constant_from_the_separate_reactants_by_ωB97M-V_L_per_mol_s": -1.2}, {"celsius": 80, "barrier_by_ωB97M-V_kJ_per_mol": 90.5, "log10_of_the_rate_per_second_with_1_mol_per_L_of_etchant": {"ωB97M-V": -0.5, "PBE0-D3(BJ)": -0.8, "r²SCAN-D4": 0.2, "LC-ωPBE-D3(BJ)": -0.5, "ωB97M-V in C-PCM": -1.2}}, {"celsius": 160, "barrier_by_ωB97M-V_kJ_per_mol": 105.6, "log10_of_the_rate_per_second_with_1_mol_per_L_of_etchant": {"ωB97M-V": 0.2, "PBE0-D3(BJ)": 0.0, "r²SCAN-D4": 0.8, "LC-ωPBE-D3(BJ)": 0.3, "ωB97M-V in C-PCM": -0.3}}], "net_reaction": {"about": "That bond's reaction with the neutral reagent, between separate molecules in the continuum with no explicit water, each at 1 mol/L but for water, which is pure. Against eight measured equilibria, ωB97M-V's net reactions are 28 kJ/mol (109%) too favourable for the four in which HF replaces a borate's OH, and 6 (47%) off on average for the rest.", "smiles": "O + O[Si](O)(O)O[Si](F)(F)F >> O[Si](F)(F)F + O[Si](O)(O)O", "free_energy_at_25_C_kJ_per_mol": {"ωB97M-V": -0.7, "PBE0-D3(BJ)": -0.2, "r²SCAN-D4": -0.9, "LC-ωPBE-D3(BJ)": 1.0, "CCSD(T)": 1.4, "ωB97M-V in C-PCM": 0.6}, "energy_without_thermal_terms_by_ωB97M-V_kJ_per_mol": 16.5}, "other_saddles_or_held_points": {"about": "These are the structures' own B3LYP-D4 energies, with no thermal terms, above the reactants' complex. None is on the paths above.", "list": [{"between": ["the reactants' complex", "an adduct"], "is_a_saddle": true, "energy_kJ_per_mol": 57.9, "changing_bonds_ang": ["Si–O 2.16", "O–H 1.17", "O–H 1.24"]}, {"between": ["intermediate 1", "an adduct"], "is_a_saddle": true, "energy_kJ_per_mol": 71.1, "changing_bonds_ang": ["O–H 1.20", "O–H 1.21"]}, {"between": ["the products' complex", "an adduct"], "is_a_saddle": true, "energy_kJ_per_mol": 80.6, "changing_bonds_ang": ["Si–O 2.10", "O–H 1.22", "O–H 1.19"]}, {"between": ["the products' complex", "an adduct"], "is_a_saddle": true, "energy_kJ_per_mol": 92.0, "changing_bonds_ang": ["Si–O 1.99", "O–H 1.34", "O–H 1.25", "O–H 1.10", "O–H 1.16", "O–H 2.03"]}]}, "starts_in_the_search": 8592, "series": ["Si(OH)₃ bound to another Si through O, in which what changes is the group that leaves", "Si(OH)₃–OSiF₃ with each etchant"], "structures_ang": {"the separate cluster": ["O -0.281 1.280 1.276", "Si -0.908 -0.029 0.536", "O -2.305 0.234 -0.246", "O -1.263 -1.268 1.523", "O 0.275 -0.456 -0.522", "Si 1.671 -0.263 -1.237", "F 1.926 1.240 -1.670", "F 1.758 -1.148 -2.545", "F 2.882 -0.685 -0.307", "H -0.795 1.749 1.951", "H -2.367 0.950 -0.896", "H -0.592 -1.604 2.136"], "the reactants' complex": ["O 0.059 1.708 -0.772", "Si 1.066 0.464 -0.404", "O 1.106 0.135 1.180", "O 0.669 -0.771 -1.365", "O 2.595 0.903 -0.812", "Si 4.158 1.046 -0.682", "F 4.685 0.677 0.766", "F 4.920 0.107 -1.705", "F 4.628 2.529 -0.982", "O -1.168 -2.623 -0.579", "O -2.676 -0.780 0.509", "O -2.615 1.162 -1.107", "O -1.246 0.024 2.552", "H -1.665 1.428 -1.098", "H 0.270 0.095 1.707", "H 0.018 -1.457 -1.079", "H -1.581 -3.122 -1.303", "H -0.833 -3.292 0.042", "H 0.171 2.561 -0.322", "H -2.135 -1.531 0.101", "H -2.169 -0.467 1.327", "H -2.679 0.008 -0.177", "H -2.807 0.899 -2.021", "H -1.253 -0.588 3.307", "H -1.519 0.884 2.914"], "saddle 1": ["O -0.197 -0.995 -0.956", "Si 1.141 -0.804 -0.020", "O 1.085 0.496 1.008", "O 1.947 -2.119 0.511", "O 2.180 -0.206 -1.202", "Si 2.270 0.258 -2.707", "F 2.022 -0.924 -3.736", "F 1.222 1.394 -3.068", "F 3.706 0.846 -3.029", "O -2.520 -0.058 2.392", "O -1.221 1.773 1.104", "O -1.742 1.349 -1.345", "O -0.355 -1.676 1.576", "H -0.915 -1.535 -0.592", "H 1.792 1.151 0.881", "H 2.780 -2.318 0.056", "H -3.383 -0.326 2.034", "H -1.816 1.133 1.624", "H -2.666 0.094 3.341", "H -1.488 1.691 0.103", "H -0.303 1.359 1.150", "H -1.190 0.543 -1.441", "H -1.363 2.000 -1.957", "H 0.103 -2.009 2.362", "H -1.091 -1.116 1.912"], "intermediate 1": ["O -0.831 -0.864 -0.319", "Si -0.049 -0.195 1.000", "O 0.676 -1.171 2.114", "O 0.311 1.427 0.915", "O -1.479 -0.009 1.953", "Si -2.045 -0.489 3.340", "F -2.197 -2.068 3.467", "F -1.174 -0.032 4.589", "F -3.499 0.105 3.586", "O -0.453 0.252 -2.650", "O 1.586 -0.396 -0.108", "O 1.740 -1.178 -2.700", "O 0.327 2.456 -1.688", "H -1.763 -1.081 -0.159", "H 1.553 -1.514 1.891", "H -0.247 1.990 1.475", "H 0.384 -0.247 -2.898", "H -0.726 -0.203 -1.786", "H 0.343 2.221 -0.729", "H 2.200 0.356 -0.082", "H 1.601 -0.750 -1.039", "H 1.645 -2.119 -2.923", "H 2.559 -0.885 -3.133", "H -0.153 1.206 -2.346", "H -0.307 3.186 -1.769"], "saddle 2": ["O -0.826 1.115 0.359", "Si 0.179 -0.084 -0.189", "O 1.711 -0.169 0.397", "O -0.446 -1.304 -1.095", "O -0.496 -0.962 1.454", "Si -1.571 -0.208 2.393", "F -2.988 0.071 1.742", "F -1.057 1.097 3.128", "F -1.888 -1.222 3.584", "O 2.375 2.733 -1.531", "O -0.797 1.095 -3.674", "O 0.747 0.753 -1.649", "O 0.378 -3.167 1.909", "H -0.924 1.941 -0.135", "H 1.826 -0.484 1.305", "H -0.983 -1.968 -0.639", "H 2.140 3.359 -0.827", "H 3.278 2.446 -1.319", "H -0.098 -2.022 1.705", "H -1.707 1.297 -3.401", "H -0.871 0.292 -4.215", "H 1.397 1.538 -1.582", "H 0.126 0.876 -2.450", "H -0.337 -3.827 1.960", "H 0.834 -3.197 2.769"], "the products' complex": ["O 1.320 2.671 -1.719", "Si 0.722 1.652 -0.601", "O -0.908 1.874 -0.618", "O 1.402 1.813 0.868", "O 0.872 -1.260 1.364", "Si 1.616 -0.720 2.664", "F 0.829 0.406 3.456", "F 3.090 -0.194 2.412", "F 1.742 -1.931 3.686", "O -0.651 -1.277 -2.606", "O 0.967 0.061 -0.886", "O -2.393 -0.294 -0.905", "O -1.950 -1.541 1.241", "H 2.278 2.803 -1.796", "H -1.298 2.755 -0.733", "H 1.437 2.671 1.315", "H -0.526 -2.241 -2.631", "H -1.844 -0.751 -1.619", "H -0.720 -0.996 -3.533", "H 0.945 -0.807 0.467", "H 0.465 -0.417 -1.596", "H -1.943 0.595 -0.773", "H -2.242 -0.836 -0.021", "H -0.974 -1.566 1.343", "H -2.236 -2.469 1.220"]}, "run_times": ["search by a learned potential (OrbMol-v2) plus a model of solvation (25 atoms): 713 s on 32 vCPUs (AMD EPYC).", "convergence of saddles, with the descents to their ends, by B3LYP-D4 in C-PCM water, in PySCF, 6 runs (25 atoms): 573 to 1,125 s each on 8 vCPUs (AMD EPYC, Intel Xeon).", "relaxation of the lowest candidates by B3LYP-D4 in C-PCM water, in PySCF, 4 runs (25 atoms): 74 to 602 s each on 8 vCPUs (AMD EPYC, Intel Xeon).", "vibrations by B3LYP-D4 in C-PCM water, in PySCF, 6 runs (12 to 25 atoms): 113 to 944 s each on 16 vCPUs (AMD EPYC, Intel Xeon).", "def2-TZVPD single points in PySCF, in four functionals in SMD water, and in ωB97M-V also in C-PCM and a vacuum, 13 runs (3 to 25 atoms): 18 to 1,405 s each on 4 vCPUs (AMD EPYC, Intel Xeon).", "search by a learned potential (OrbMol-v2) plus a model of solvation, 2 runs (12 to 13 atoms): 83 to 310 s each on 16 vCPUs (AMD EPYC, Intel Xeon).", "relaxation of the lowest candidates by B3LYP-D4 in C-PCM water, in PySCF, 5 runs (3 to 13 atoms): 16 to 435 s each on 4 vCPUs (AMD EPYC).", "vibrations by B3LYP-D4 in C-PCM water, in PySCF, 4 runs (3 to 13 atoms): 7 to 149 s each on 4 vCPUs (AMD EPYC, Intel Xeon).", "search by a learned potential (OrbMol-v2) plus a model of solvation, 3 runs (3 to 9 atoms): 10 to 208 s each on 4 vCPUs (AMD EPYC)."]}